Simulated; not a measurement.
{"formula": "Hf4Fe2Ga5", "space_group": "P2/m", "property": "magnetic ordering temperature, exchange couplings and magnons", "method": {"name": "r²SCAN linear response, with a classical Monte Carlo", "program": "The DFT code and UppASD 6.0.2"}, "notes": ["The spins are turned slightly, with all the electrons free to relax, and the energy is mapped on E = −Σ J e·e over pairs of unit vectors, so a positive J favours parallel spins.", "The Curie–Weiss temperature is much rougher than an ordering temperature, and can have the wrong sign where couplings compete.", "A coupling's neighbours are the number of such pairs that an atom of its first site has, on average.", "An element's sites are numbered as they come in the structure.", "The values leave out spin–orbit coupling.", "The remaining notes are on the crystal's structure and ground state.", "r²SCAN puts the magnetic metals Cr, Fe and Co too low in energy beside many of their compounds, so one that has been made can seem unstable, most of all where that element is among its competing phases.", "r²SCAN can give a metal moments that are too large, or that the real one lacks, and can choose the wrong order."], "caution": "Some of these results are doubtful; see the notes after them.", "values": {"curie_temperature_K": 195, "mean_field_temperature_K": 483, "curie_weiss_temperature_K": 483, "model_keeps_the_order": true, "magnon_bandwidth_meV": 642, "mean_spins_with_what_they_induce_μB": {"Fe": 0.83}, "chief_couplings": [{"pair": "Fe–Fe", "distance_Å": 2.47, "neighbours": 1, "J_meV": 84.3}, {"pair": "Fe–Fe", "distance_Å": 3.24, "neighbours": 2, "J_meV": 21.0}, {"pair": "Fe–Fe", "distance_Å": 4.07, "neighbours": 2, "J_meV": -11.7}, {"pair": "Fe–Fe", "distance_Å": 6.47, "neighbours": 2, "J_meV": 6.4}, {"pair": "Fe–Fe", "distance_Å": 6.93, "neighbours": 2, "J_meV": -2.8}, {"pair": "Fe–Fe", "distance_Å": 7.25, "neighbours": 2, "J_meV": 1.3}, {"pair": "Fe–Fe", "distance_Å": 8.79, "neighbours": 2, "J_meV": 1.2}]}, "structure": {"cell": {"a": 6.777, "b": 3.237, "c": 8.58, "beta": 94.76}, "sites": [["Hf", "2m", 0.2658, 0, 0.5565], ["Hf", "2m", 0.328, 0, 0.138], ["Fe", "2n", 0.4314, 0.5, 0.3618], ["Ga", "1b", 0, 0.5, 0], ["Ga", "2n", 0.0523, 0.5, 0.3133], ["Ga", "2n", 0.3242, 0.5, 0.8478]], "relaxed_in": "r²SCAN", "starting_structure": "a calculated one from the Alexandria database"}, "ground_state": {"method": "r²SCAN", "program": "dft", "energy_above_hull_meV_per_atom": 133, "magnetic_order": "ferromagnetic", "kind_of_order_is_decided_in_this_method": false}, "notes_on_the_results": {"notes": ["In this calculation it is a metal. The moments on Hf1 (0.23 μB) and Hf2 (0.21 μB) count as induced, and not as spins. Induced moments are by Hirshfeld's partitioning.", "All of one atom's couplings add up to: Fe +125 meV. The model fades them out between 12 and 24 Å, and each sum is of the faded ones, though the chief couplings are given whole.", "In the model this order is stable against every small turn, so no spiral, canting or other order lies lower.", "Moments this small change their size as they turn, which the model leaves out, so the temperatures may be wrong by a factor of two or more.", "The magnons are from linear spin-wave theory without anisotropy, and the stiffness D of ħω = Dq² is 378 meV Å², the geometric mean of three principal values that run from 89 to 1500. That is an exchange stiffness A of 1.3 pJ/m. But the long waves depend too much on distant couplings for that to be given as a value. The higher magnons would be broadened by the electrons' spin flips. The model holds these small moments at a fixed size, so its magnons may be far off.", "The response is on a k-mesh of 512 points, with a smearing of 0.1 eV.", "A metal's distant couplings converge slowly. In our test on 142 metals of up to 16 atoms, by the force theorem, a k-mesh 1.5 times as fine, with the couplings faded out by 36 Å, changed the mean-field temperature by a median 1%. It changed those stiffnesses and magnon speeds that we would give as values by a median 3%, and one in ten by over 14%, and it reversed the order's stability against small turns in 9 of the metals.", "The remaining notes are on the crystal's structure and ground state.", "The magnetic order is undecided, since the lowest states are too close to rank with confidence."]}, "run_times": {"this_property": ["r²SCAN single point (11 atoms, 84 k-points, spin-polarised, light settings): 16 s on 4 vCPUs (AMD EPYC).", "r²SCAN single point with exchange couplings (11 atoms, 512 k-points, spin-polarised): 3.7 min on 16 vCPUs (Intel Xeon).", "UppASD, classical Heisenberg Monte Carlo temperature scan with the model's ground state and spin waves (2 spins and 631 couplings per cell, supercells of some thousands of spins): 5.1 min on 2 vCPUs (AMD EPYC).", "Together these used 70 vCPU-minutes."]}}